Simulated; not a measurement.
{"formula": "Ta5Mo", "space_group": "C2/m", "property": "electric field gradients and quadrupole couplings", "method": {"name": "r²SCAN", "program": "dft", "known_error": "In our tests on 74 crystals, 83 quadrupole couplings of various elements lay typically 10% from the measured ones, and within 25% four times in five, though small ones can be far off."}, "notes": ["The gradients are for atoms at rest. Vzz is the tensor's principal value of largest size. A coupling is the size of eQVzz/h, for the isotope's tabulated quadrupole moment Q (Stone, IAEA, INDC(NDS)-0833, 2021). A site's number counts its element's sites in the structure's order.", "Spin–orbit coupling is left out, which can move the gradients at and beside Ta. In our tests it moved some heavy elements' by next to nothing, and Bi's in Bi₂Se₃ by over half."], "caution": "Some of these results are doubtful; see the notes after them.", "structure": {"cell": {"a": 10.385, "b": 3.247, "c": 6.592, "beta": 108.29}, "sites": [["Ta", "2a", 0, 0, 0], ["Ta", "4i", 0.3347, 0, 0.1739], ["Ta", "4i", 0.3409, 0, 0.6625], ["Mo", "2c", 0, 0, 0.5]], "relaxed_in": "r²SCAN", "starting_structure": "a calculated one from the Alexandria database"}, "values": {"sites": {"Ta1": {"Vzz_1e21_V_per_m2": -2.58, "asymmetry": 0.6, "isotope": "181Ta", "quadrupole_coupling_size_MHz": 198, "highest_NQR_line_MHz": 40.8}, "Ta2": {"Vzz_1e21_V_per_m2": -2.88, "asymmetry": 0.75, "isotope": "181Ta", "quadrupole_coupling_size_MHz": 221, "highest_NQR_line_MHz": 44.5}, "Ta3": {"Vzz_1e21_V_per_m2": 1.34, "asymmetry": 0.72, "isotope": "181Ta", "quadrupole_coupling_size_MHz": 103, "highest_NQR_line_MHz": 20.8}, "Mo": {"Vzz_1e21_V_per_m2": 1.98, "asymmetry": 0.17, "Vzz_axis": "along a", "isotope": "95Mo", "quadrupole_coupling_size_MHz": 1.05, "highest_NQR_line_MHz": 0.314}}}, "ground_state": {"method": "r²SCAN", "program": "dft", "energy_above_hull_meV_per_atom": 16, "magnetic_order": "none"}, "notes_on_the_results": {"notes": ["By Löwdin's projections, Mo's d orbitals hold 5.43 electrons, and dxy + dx²−y² − (dxz + dyz)/2 − dz² is 0.00, with z along the axis of Vzz. These counts move charge from anions to cations, so they compare only between sites with like neighbours, and to about 0.03 electron. A positive imbalance makes Vzz more positive, but uneven p orbitals, which aren't counted, often outweigh it.", "At Ta1, Ta2 and Ta3, a coarser mesh of k-points may change the gradient by up to a quarter, or by 0.04 × 10²¹ V/m² where it is small."]}, "run_times": {"this_property": ["r²SCAN single point with electric field gradients, 2 runs (6 atoms): 13 s (1,800 k-points) and 22 s (3,888 k-points) on 16 vCPUs (AMD EPYC).", "r²SCAN single point (6 atoms, 972 k-points): 34 s on 4 vCPUs (AMD EPYC).", "Together these used 12 vCPU-minutes."]}}